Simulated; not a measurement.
{"formula": "Ca3Ni4Si4", "space_group": "I-43m", "property": "surface energy and work function", "of": {"face": "(2 1 1)", "terminations": ["Ca (out of CaNiSi), with Si at 0.74 Å beneath it as cut", "NiSi (out of CaNiSi), with 2 Ni at 0.78 Å beneath it as cut"]}, "method": {"name": "r²SCAN on a slab", "program": "dft", "known_error": "In our r²SCAN tests, work functions were 0.2 eV too low on average and up to 0.7 (37 faces of 16 crystals), and five elements' mean surface energies within 21% of measurement; compounds' are untested."}, "notes": ["The slab has no spin, so any moment that Ni would take up at the face is left out.", "The surface stress is rough: in our test on one face of a metal, it went from 0.8 to 1.9 N/m with the mesh and the thickness.", "The cut shares one plane's atoms unevenly between the two sides, and a face that ends in a whole plane can have very different values.", "The slab's two sides differ, so its energy and stress are their means, and any pair of numbers is in the order of the terminations.", "The slab is bare and stoichiometric. A learned potential (PET-OMat) chose its cut and starting positions, from which r²SCAN relaxed it, with its middle held. A reconstruction may have been missed, and no other thickness was tried."], "values": {"mean_surface_energy_J_per_m2": 1.38, "work_function_eV": [2.87, 3.96], "mean_tensile_surface_stress_averaged_over_directions_N_per_m": 1.2, "outer_atoms_move_out_from_slab_middle_A": [{"Ca": -0.04}, {"Ni": -0.26, "Si": -0.01}]}, "structure": {"cell": {"a": 7.15}, "sites": [["Ca", "6b", 0, 0.5, 0.5], ["Ni", "8c", 0.1335, 0.1335, 0.1335], ["Si", "8c", 0.3134, 0.3134, 0.3134]], "relaxed_in": "r²SCAN", "starting_structure": "a calculated one from the Alexandria database", "slab": {"atoms": 44, "thickness_A": 11.7, "surface_cell": {"a": 6.19, "b": 10.11, "gamma": 90.0}}}, "ground_state": {"method": "r²SCAN", "program": "dft", "energy_above_hull_meV_per_atom": 8, "magnetic_order": "none"}, "notes_on_the_results": {"notes": ["The cut breaks 9.6 Ca–Si (2.93 Å), 9.6 Ni–Si (2.23 to 2.35 Å), 8.0 Ca–Ni (2.95 Å), 6.4 Ca–Ca (3.58 Å) and 4.8 Ni–Ni (2.70 Å) bonds per nm², besides 9.6 Ca–Si (3.44 Å) contacts, for the two new faces together.", "Another cut of this face gives 1.46 J/m², as the mean of its two sides."]}, "run_times": {"this_property": ["The learned potential PET-OMat, first guess at the structure, which DFT may not use (11 atoms): 5 s on 4 vCPUs (AMD EPYC).", "The learned potential PET-OMat, screening and relaxations of candidate slabs, 3 runs (at most 112 atoms): from 74 s (1 face) to 3.5 min (7 faces) on 16 vCPUs, summing to 6.1 min.", "r²SCAN relaxation in a fixed cell, 5 runs (cell with vacuum): from 30 s (33 atoms, 36 k-points, 4 steps) to 8.5 min (66 atoms, 18 k-points, 5 steps) on 16 vCPUs, summing to 15 min.", "r²SCAN relaxation in a fixed cell (66 atoms, 24 k-points, cell with vacuum, 5 steps): 8 s on one H100 GPU.", "r²SCAN single point, 8 runs: from 33 s (33 atoms, 81 k-points, cell with vacuum) to 6.3 min (66 atoms, 32 k-points, cell with vacuum) on 16 vCPUs, summing to 18 min.", "r²SCAN single point, 2 runs (11 atoms): 2.0 min (1,053 k-points) and 3.7 min (1,216 k-points) on 4 vCPUs (Intel Xeon).", "r²SCAN single point (22 atoms, 608 k-points): 8 s on one H100 GPU.", "Together these used 11 vCPU-hours and 15 s of an H100.", "These runs were for 6 cuts of its faces together."]}}